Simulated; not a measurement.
{"formula": "Ta3Cr3N", "space_group": "Fd-3m", "property": "Bader charges", "method": {"name": "r²SCAN, with Bader's analysis of the density", "program": "our DFT code", "known_error": "In our tests on over 100 crystals, our DFT code's and VASP's mean charges of an element differed by 0.01 e in the median, and by about 0.3 e at most, in perchlorates, where our DFT code's match a calculation with all the electrons."}, "notes": ["Sites are numbered by element in the order of the structure's list, and are given only where an element's atoms differ by 0.05 e or more.", "A Bader charge is not an oxidation state: in a salt it's usually smaller, and in an alloy it also counts how the atoms share the space.", "Our own script averages the atoms' charges, and gives any maximum of the density on a bond between two like atoms of a non-metal or metalloid to those atoms.", "Electrons between the atoms, as in an electride, count as an atom's unless the density has a maximum there.", "The values leave out spin–orbit coupling.", "The remaining notes are on the crystal's structure and ground state.", "r²SCAN can give a metal moments that are too large, or that the real one lacks, and can choose the wrong order.", "r²SCAN puts the magnetic metals Cr, Fe and Co too low in energy beside many of their compounds, so this crystal's energy above the hull may be too high."], "values": {"mean_charges_e": {"Ta": 0.9, "Cr": -0.28, "N": -1.88}, "charges_of_unlike_sites_e": {"Cr1": -0.21, "Cr2": -0.31}, "mean_basin_volumes_Å3": {"Ta": 14.9, "Cr": 12.8, "N": 9.8}}, "structure": {"origin_choice": 2, "cell": {"a": 11.407}, "sites": [["Ta", "48f", 0.4321, 0.125, 0.125], ["Cr", "16c", 0, 0, 0], ["Cr", "32e", 0.2042, 0.2042, 0.2042], ["N", "16d", 0.5, 0.5, 0.5]], "relaxed_in": "r²SCAN", "starting_structure": "a calculated one from the Materials Project"}, "ground_state": {"method": "r²SCAN", "program": "our DFT code", "energy_above_hull_meV_per_atom": 40, "magnetic_order": "ferrimagnetic"}, "run_times": {"this_property": ["Our DFT code, r²SCAN single point with Bader charges (28 atoms, 6×6×6 k-mesh, spin-polarised): 70 s on 16 vCPUs (AMD EPYC)."]}}